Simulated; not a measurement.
{"material": "amorphous Si₅₈Al₃₃Sr₉ oxynitride with 27% N", "nominal_atomic_percent": {"Al": 13.01, "N": 16.36, "O": 44.23, "Si": 22.86, "Sr": 3.55}, "how_its_cells_were_made": "The learned potential PET-MAD-S 1.6 cooled 6 melts of about 102 atoms (starting temperature 3800 to 4400 K) at 84 to 97 K/ps, with its pressure corrected to DFT's, to 45% of their starting temperature, and then to 300 K in a few ps. VASP, in r²SCAN+rVV10 without spin, then relaxed each glass's atoms and volume at 0 K. Springs kept the hot anions from pairing. So fast a quench leaves more disorder than a real glass has, and the composition may really crystallise or unmix.", "cell": "Number 4 of 6. One cell's values scatter about the glass's.", "atoms_in_the_cell": {"Al": 13, "N": 17, "O": 44, "Si": 23, "Sr": 4}, "structure": {"method": "A learned potential's quench, last relaxed in r²SCAN+rVV10 by our DFT code.", "cubic_cell_side_angstrom": 10.799, "positions_angstrom": {"Al": [[3.48, 10.54, 7.53], [9.68, 3.22, 6.08], [5.3, 9.51, 10.32], [10.58, 9.58, 9.39], [7.2, 6.33, 2.26], [2.05, 7.73, 10.01], [4.56, 6.59, 9.77], [1.34, 8.56, 6.89], [5.93, 8.42, 7.89], [1.37, 4.25, 3.84], [5.75, 5.45, 7.16], [3.42, 8.03, 1.38], [3.31, 2.39, 7.36]], "N": [[9.49, 8.21, 10.05], [1.8, 0.21, 2.22], [9.37, 5.51, 9.63], [0.73, 6.69, 0.09], [7.23, 5.75, 6.11], [8.98, 10.29, 8.69], [9.66, 1.38, 6.62], [8.16, 5.26, 3.4], [0.46, 5.09, 2.41], [6.36, 9.87, 3.85], [9.82, 6.56, 6.82], [7.15, 10.61, 6.52], [5.04, 10.05, 8.49], [3.04, 6.19, 1.53], [0.17, 4.43, 5.31], [4.03, 8.2, 10.45], [7.07, 1.5, 8.35]], "O": [[1.79, 4.36, 10.75], [0.11, 9.72, 6.54], [5.54, 5.81, 2.48], [1.21, 8.67, 8.72], [10.24, 6.79, 4.12], [9.41, 3.94, 7.81], [8.11, 3.29, 5.25], [0.29, 10.6, 10.75], [1.55, 2.72, 3.07], [2.91, 9.23, 6.58], [5.19, 5.38, 10.78], [8.24, 10.34, 2.07], [0.86, 0.86, 4.82], [2.44, 1.01, 8.1], [4.35, 5.65, 6.12], [5.29, 2.35, 10.16], [2.9, 6.24, 9.2], [4.65, 1.15, 6.88], [10.06, 2.69, 10.18], [3.01, 4.95, 4.04], [10.21, 1.1, 2.61], [9.1, 6.41, 1.43], [5.45, 6.77, 8.29], [8.12, 8.23, 5.25], [6.01, 10.17, 0.96], [7.61, 3.52, 9.94], [9.39, 10.41, 4.54], [3.81, 9.26, 2.54], [1.9, 8.79, 0.77], [6.75, 8.7, 9.66], [4.21, 3.57, 1.53], [5.68, 8.5, 6.13], [3.46, 3.16, 5.83], [3.96, 0.98, 1.05], [10.56, 9.3, 2.32], [3.98, 0.9, 3.73], [7.0, 7.98, 1.94], [0.86, 5.17, 8.22], [1.4, 7.11, 5.87], [5.71, 4.08, 4.61], [2.88, 3.55, 8.61], [6.41, 2.06, 1.8], [7.78, 7.91, 7.74], [5.73, 3.91, 8.0]], "Si": [[8.24, 7.07, 6.37], [9.76, 5.77, 2.91], [5.95, 0.44, 7.59], [0.9, 9.91, 1.32], [0.11, 6.15, 5.49], [6.87, 9.32, 5.31], [1.46, 5.57, 1.12], [3.52, 0.12, 2.47], [6.37, 2.91, 9.07], [6.77, 9.53, 2.27], [5.04, 2.25, 1.02], [7.33, 4.65, 4.79], [4.47, 5.19, 1.44], [9.87, 6.74, 10.76], [9.15, 3.81, 9.54], [8.4, 0.62, 7.51], [8.26, 8.78, 9.11], [0.97, 1.29, 3.24], [4.11, 4.42, 5.1], [2.11, 4.81, 9.18], [9.56, 10.42, 2.96], [10.09, 5.49, 8.08], [10.45, 0.19, 5.68]], "Sr": [[6.13, 1.58, 4.28], [3.77, 7.72, 4.8], [1.73, 1.9, 10.48], [8.26, 1.23, 0.35]]}}, "density": {"method": "The volume that VASP's r²SCAN+rVV10 gave after the learned potential's quench.", "known_error": "It was 4% from the measured density (root mean square) in 45 oxide glasses and dense films.", "g_per_cm3": 3.02}, "thermal_conductivity": {"method": "Calculated by the harmonic theory of Allen and Feldman, in r²SCAN+rVV10 without spin, by our plane-wave PAW DFT code. That relaxed the cell's atoms again at its volume, to 0.003 eV/Å, and found its force constants by perturbation theory, at 500 eV and Γ. They were interpolated to 4×4×4 wavevectors, with the long-ranged forces of the Born charges. A mode's diffusivity sums its couplings to the others by the heat flux, and we gave that sum's delta function a Gaussian's standard deviation of 1.5 meV, which is four spacings of the lower half of the modes. The modes have Bose–Einstein statistics, and the structure is frozen at every temperature. Anharmonicity, the long free paths of sound waves, any electrons' heat and a film's interfaces are left out.", "known_error": "It usually reads low, and it failed its check on films. For about 55 bulk oxide glasses at room temperature, it gave a median 0.8 of the measured value, and 0.65 to 1.1 for eight in ten. About a quarter of those were measured as diffusivities, which we multiplied by our own heat capacities. For 19 oxide and nitride films the median was 0.8 too, but that range was 0.5 to 1.6, and it predicted the changes between one laboratory's films no better than assuming none. In–Zn and In–Ga–Zn oxides read 0.45 to 0.75, and no oxide of Hf or Zr could be checked. Other temperatures are nearly unchecked, and the cold values can be much lower still, as Si₃N₄'s was at 100 K.", "at_300_k_w_per_m_k": 1.0, "along_x_y_and_z_at_300_k_w_per_m_k": [1.02, 1.02, 0.962], "by_temperature_w_per_m_k": {"100 K": 0.426, "150 K": 0.641, "200 K": 0.799, "250 K": 0.916, "300 K": 1.0, "400 K": 1.12, "500 K": 1.19, "600 K": 1.23}}, "dielectric_response": {"method": "Perturbation theory in r²SCAN+rVV10 by our DFT code, on a shifted 2×2×2 mesh, with the ions' part from the harmonic modes at Γ. One soft mode can dominate that part in a cell.", "known_error": "These weren't themselves checked against measurements. In 356 oxide cells both constants were a median 2% above those of a method in VASP, whose static constant erred by about 25% against measured oxides. That one was 1.6 to 1.8 times too high for five of nine films with much La or Zr, and only 0.4 to 0.6 of the four highest measured constants, those of Nb₂O₅, SrTa₂O₆, LaLuO₃ and a bismuth borate.", "electronic_dielectric_constant": 2.92, "static_dielectric_constant": 7.18, "mean_born_charges_e": {"Al": 2.69, "N": -2.17, "O": -1.82, "Si": 3.13, "Sr": 2.53}}, "run_times": ["r²SCAN+rVV10 relaxation, perturbation theory with a field and Allen–Feldman sums in our DFT code (101 atoms): 435 s on 16 vCPUs (AMD EPYC)."]}